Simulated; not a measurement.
{"formula": "Sr2Cu3O4Br2", "space_group": "I4/mmm", "property": "magnetic ordering temperature, exchange couplings and magnons", "method": {"name": "r²SCAN linear response, with a classical Monte Carlo", "program": "The DFT code and UppASD 6.0.2"}, "notes": ["These values belong to the calculated collinear order, which may well not be the real one, and another order would have others.", "The spins are turned slightly, with all the electrons free to relax, and the energy is mapped on E = −Σ J e·e over pairs of unit vectors, so a positive J favours parallel spins.", "The response leaves out the U with which the crystal was relaxed.", "The model leaves out anisotropy, which can hold a collinear order against a small gain.", "The Curie–Weiss temperature is much rougher than an ordering temperature, and can have the wrong sign where couplings compete.", "A coupling's neighbours are the number of such pairs that an atom of its first site has, on average.", "An element's sites are numbered as they come in the structure.", "The remaining notes are on the crystal's structure and ground state.", "In our tests on ten oxides and oxychlorides of divalent Cu, the gap in r²SCAN with a U missed measured ones by 0.4 eV on average, and was from 1.0 too narrow to 0.4 too wide.", "r²SCAN+U can choose the wrong magnetic order, or give one to a crystal that really has none."], "caution": "Some of these results are doubtful; see the notes after them.", "structure": {"cell": {"a": 5.487, "c": 13.404}, "sites": [["Sr", "4e", 0, 0, 0.3705], ["Cu", "2a", 0, 0, 0], ["Cu", "4c", 0, 0.5, 0], ["O", "8h", 0.2512, 0.2512, 0], ["Br", "4d", 0, 0.5, 0.25]], "relaxed_in": "r²SCAN+U (U = 3 eV on Cu)", "starting_structure": "a measured one from the Crystallography Open Database"}, "values": {"curie_temperature_K": null, "mean_field_temperature_K": null, "curie_weiss_temperature_K": -156, "model_keeps_the_order": false, "magnon_bandwidth_meV": null, "mean_spins_with_what_they_induce_μB": {"Cu1": 1.02, "Cu2": 0.66}, "chief_couplings": [{"pair": "Cu1–Cu2", "distance_Å": 2.74, "neighbours": 4, "spins": "half opposed", "J_meV": 5.2}, {"pair": "Cu2–Cu2", "distance_Å": 3.88, "neighbours": 4, "spins": "opposed", "J_meV": -23.4}, {"pair": "Cu2–Cu2", "distance_Å": 5.49, "neighbours": 4, "spins": "parallel", "J_meV": 6.9}, {"pair": "Cu2–Cu2", "distance_Å": 7.76, "neighbours": 4, "spins": "parallel", "J_meV": -3.3}, {"pair": "Cu2–Cu2", "distance_Å": 8.67, "neighbours": 8, "spins": "opposed", "J_meV": -1.5}, {"pair": "Cu2–Cu2", "distance_Å": 8.67, "neighbours": 8, "spins": "opposed", "J_meV": 0.0}, {"pair": "Cu1–Cu1", "distance_Å": 5.49, "neighbours": 4, "spins": "parallel", "J_meV": -6.3}]}, "ground_state": {"method": "r²SCAN+U", "program": "dft", "energy_above_hull_meV_per_atom": 4, "magnetic_order": "ferrimagnetic", "kind_of_order_is_decided_in_this_method": false}, "notes_on_the_results": {"notes": ["In this calculation it is an insulator, with a gap of 0.32 eV. That is judged on a k-mesh, between whose points so narrow a gap may close.", "All of one atom's couplings add up to: Cu1 −24.8, Cu2 +120 meV. In such a sum each counts as positive where it favours this order. The model fades them out between 7 and 14 Å, and each sum is of the faded ones, though the chief couplings are given whole. In the model, parallel spins lie 63 meV per spin above this order, with the structure held.", "Cooled in UppASD, the model ends in a spiral or canted state, 8.5 meV per spin below this order. That gain is 19.0% of the cooled state's energy. In that state the Cu1–Cu2 pairs at 2.74 Å that are opposed in this order have a mean cosine of 0.00, and the Cu1–Cu1 pairs at 5.49 Å that are parallel in this order have a mean cosine of −1.00.", "In a classical Monte Carlo (UppASD) the cooled state orders at 249 K, against 467 K in mean field. Since that state isn't the collinear order that was calculated, neither of its temperatures is given as a value. Couplings from small turns may not hold so far from the calculated order, so they suggest only that turning some spins would lower it. In one direction its order has next to no stiffness, since its layers or chains are hardly coupled or since couplings cancel, and a lone layer or chain of such spins never quite orders. So the Monte Carlo's figure is only an estimate: the temperature at which the order spreads across the finite sample that was simulated, or across one of its layers. Whether and where the real crystal orders would depend on its anisotropy and on quantum fluctuations, which are left out. In a ferrimagnet the Curie–Weiss temperature describes only the susceptibility far above the transition, and says little about the transition itself.", "The response is on a k-mesh of 147 points, with a smearing of 0.05 eV.", "With the same couplings, quantum spins that all had one S would have mean-field and Curie–Weiss temperatures (S + 1)/S times as large as these classical ones. But the model's moments differ in size, and if the real spins do too, no such factor holds.", "On Cu, r²SCAN's magnons are probably too high, as Sr₂CuO₂Cl₂'s are by nearly half.", "The remaining notes are on the crystal's structure and ground state.", "The magnetic order is undecided, since the lowest states are too close to rank with confidence."]}, "run_times": {"this_property": ["r²SCAN single point (11 atoms, 75 k-points, spin-polarised, light settings): 19 s on 4 vCPUs (AMD EPYC).", "r²SCAN single point with exchange couplings (11 atoms, 147 k-points, spin-polarised): 71 s on 16 vCPUs (Intel Xeon).", "UppASD, classical Heisenberg Monte Carlo temperature scan with the model's ground state (3 spins and 271 couplings per cell, supercells of some thousands of spins): 4.6 min on 2 vCPUs (AMD EPYC).", "Together these used 29 vCPU-minutes."]}}